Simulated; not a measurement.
{"material": "Co(0001) on RuB₂(110) (ruthenium diboride structure)", "family": "metal films on ceramics with which they would react", "design": {"metal": "Co(0001)", "substrate": "RuB2(110)"}, "interface": "Co(0001) on RuB₂(110) (ruthenium diboride structure)", "metal_structure": "hcp", "model": "A clean film on a clean face, at 0 K. It is strained to a common cell with at least six of its atoms to a layer, and never to a smaller one or a multiple of that, even where the two lattices match, so it usually meets the face at many different sites. The work of adhesion is the work to part them, or twice the metal's surface energy if that is less. The contact angle follows from it by the Young–Dupré equation.", "method": "r²SCAN+rVV10 with PAW at 450 eV, in the DFT code. The learned potential PET-MAD searched for the face's reconstruction and the film's placing, and DFT relaxed the lowest that it found, with the ceramic's lower half held and the film's outer layers rigid. There is no dipole correction. Each material's crystal and surface energy, and an insulator's band edges, were calculated once beforehand, and aren't among this design's timed runs.", "check_against_measurements": {"summary": "This method failed its check. On 45 pairs that would react, changes in the work of adhesion were 1.3 J/m² from those of liquid drops, mostly read at second hand, where 0.45 was allowed and predicting none gives 0.94. Under half of the large changes had the right sign. The drops' works were divided by 0.78, for temperature. A real drop lies on the products of its reaction, while this film lies on the unreacted crystal. The angle was not scored, and the height and any barrier are unchecked.", "properties": {}}, "warnings": ["The pair was screened for reactions by a potential with no spin, which can miss this metal's."], "work_of_adhesion_J_per_m2": 4.23, "work_to_part_J_per_m2": 4.23, "work_to_part_before_sides_relax_J_per_m2": 4.74, "work_to_part_by_PET_MAD_J_per_m2": 4.6, "given_back_as_sides_relax_J_per_m2": {"film": 0.22, "ceramic": 0.29}, "contact_angle_degrees": 49, "metal_surface_energy_J_per_m2": 2.55, "ceramic_surface_energy_mean_of_both_faces_J_per_m2": 2.53, "first_layer_above_highest_ceramic_atom_angstrom": 1.64, "first_layer_to_nearest_ceramic_atom": {"Co–B": {"least_angstrom": 1.96, "mean_angstrom": 2.17, "film_atoms": 16, "film_atoms_near_the_least": 11, "near_means_within_angstrom": 0.35}, "Co–Ru": {"least_angstrom": 2.49, "mean_angstrom": 2.67, "film_atoms": 16, "film_atoms_near_the_least": 15, "near_means_within_angstrom": 0.35}}, "in_the_top_angstrom_of_a_cell_of_the_bare_face": "4 B and 2 Ru", "area_angstrom2": 87.9, "film_principal_strains": [0.0614, -0.0159], "angle_as_laid_between_film_shortest_in_plane_bond_and_face_shortest_repeat_degrees": 15.1, "k_mesh": [4, 2, 1], "crystals": ["RuB₂ is indexed in Pmmn, with a = 2.862 Å, b = 4.634 Å, c = 4.035 Å, as DFT relaxed it. It started from the Crystallography Open Database's entry 1510818, which PET-MAD relaxed first."], "structure_relaxed_by_PET_MAD": {"cell_angstrom": [[-5.447, 4.035, 0.0], [-5.447, -12.104, 0.0], [0.0, 0.0, 26.65]], "elements": ["B", "B", "B", "B", "B", "B", "B", "B", "Ru", "Ru", "Ru", "Ru", "Ru", "Ru", "Ru", "Ru", "B", "B", "B", "B", "B", "B", "B", "B", "B", "B", "B", "B", "B", "B", "B", "B", "Ru", "Ru", "Ru", "Ru", "Ru", "Ru", "Ru", "Ru", "B", "B", "B", "B", "B", "B", "B", "B", "B", "B", "B", "B", "B", "B", "B", "B", "Ru", "Ru", "Ru", "Ru", "Ru", "Ru", "Ru", "Ru", "B", "B", "B", "B", "B", "B", "B", "B", "B", "B", "B", "B", "B", "B", "B", "B", "Ru", "Ru", "Ru", "Ru", "Ru", "Ru", "Ru", "Ru", "B", "B", "B", "B", "B", "B", "B", "B", "Co", "Co", "Co", "Co", "Co", "Co", "Co", "Co", "Co", "Co", "Co", "Co", "Co", "Co", "Co", "Co", "Co", "Co", "Co", "Co", "Co", "Co", "Co", "Co", "Co", "Co", "Co", "Co", "Co", "Co", "Co", "Co", "Co", "Co", "Co", "Co", "Co", "Co", "Co", "Co", "Co", "Co", "Co", "Co", "Co", "Co", "Co", "Co", "Co", "Co", "Co", "Co", "Co", "Co", "Co", "Co", "Co", "Co", "Co", "Co", "Co", "Co", "Co", "Co"], "positions_angstrom": [[-7.119, -6.628, 5.5], [-7.119, -2.593, 5.5], [-7.119, -10.663, 5.5], [-1.672, -2.593, 5.5], [-4.396, -9.51, 5.5], [-4.396, -5.475, 5.5], [-4.396, 2.594, 5.5], [-4.396, -1.441, 5.5], [-7.941, -4.648, 5.904], [-2.494, -4.648, 5.904], [-7.941, -8.683, 5.904], [-2.494, -0.614, 5.904], [-5.218, -11.49, 5.906], [-5.218, -7.455, 5.906], [-5.218, 0.614, 5.906], [-5.218, -3.42, 5.906], [-5.989, -5.476, 6.182], [-5.989, -1.441, 6.182], [-5.989, -9.51, 6.182], [-5.989, 2.594, 6.182], [-8.714, -6.627, 6.18], [-3.267, -6.627, 6.18], [-3.267, 1.442, 6.18], [-3.267, -2.593, 6.18], [-5.612, -6.604, 7.791], [-5.612, -2.57, 7.791], [-5.612, -10.639, 7.791], [-5.612, 1.465, 7.791], [-8.335, -5.5, 7.791], [-2.888, -5.5, 7.791], [-8.335, -9.535, 7.791], [-2.888, -1.465, 7.791], [-6.379, -4.644, 8.297], [-6.379, -0.609, 8.297], [-6.379, -8.679, 8.297], [-0.932, -0.609, 8.297], [-9.101, -7.46, 8.296], [-3.655, -7.46, 8.296], [-3.655, 0.609, 8.296], [-3.655, -3.425, 8.296], [-4.43, -9.532, 8.753], [-4.43, -5.498, 8.753], [-4.43, 2.572, 8.753], [-4.43, -1.463, 8.753], [-7.154, -6.607, 8.753], [-7.154, -2.572, 8.753], [-7.154, -10.642, 8.753], [-1.707, -2.572, 8.753], [-9.551, -6.592, 10.243], [-4.096, -6.605, 10.223], [-4.083, 1.476, 10.231], [-4.083, -2.566, 10.216], [-6.822, -5.506, 10.227], [-6.806, -1.476, 10.219], [-6.82, -9.537, 10.242], [-1.365, -1.472, 10.224], [-4.884, -8.674, 10.719], [-4.862, -4.645, 10.692], [-4.876, 3.428, 10.712], [-4.86, -0.612, 10.687], [-7.614, -7.452, 10.72], [-7.589, -3.433, 10.7], [-2.141, 0.614, 10.735], [-2.153, -3.438, 10.67], [-8.368, -5.495, 11.214], [-2.908, -5.524, 11.175], [-8.367, -9.536, 11.23], [-2.9, -1.486, 11.182], [-5.647, -6.59, 11.189], [-5.625, -2.56, 11.171], [-5.642, -10.628, 11.243], [-5.632, 1.464, 11.181], [-8.016, -6.564, 12.766], [-7.974, -2.57, 12.719], [-2.571, 1.485, 12.766], [-2.545, -2.561, 12.734], [-5.301, -9.524, 12.792], [-5.271, -5.511, 12.709], [-5.294, 2.545, 12.724], [-5.236, -1.518, 12.741], [-8.766, -4.554, 13.089], [-3.249, -4.638, 13.049], [-8.826, -8.646, 13.114], [-3.343, -0.589, 13.044], [-6.074, -7.461, 13.073], [-5.995, -3.487, 13.034], [-6.073, -11.516, 13.154], [-6.051, 0.535, 13.011], [-6.839, -5.45, 13.759], [-6.776, -1.543, 13.666], [-6.864, -9.462, 13.794], [-1.407, -1.519, 13.662], [-9.546, -6.497, 13.759], [-4.187, -6.552, 13.694], [-4.171, 1.391, 13.737], [-4.073, -2.662, 13.711], [-10.586, -4.844, 15.128], [-8.257, -5.697, 15.306], [-11.248, -2.202, 15.317], [-12.391, -6.549, 15.426], [-10.004, -7.396, 15.386], [-12.975, -4.048, 15.288], [-11.738, -8.958, 15.42], [-9.291, -9.736, 15.423], [-13.46, -10.611, 15.06], [-10.999, -11.384, 15.422], [-14.138, -8.122, 15.445], [-15.254, -12.34, 15.284], [-12.907, -13.008, 15.352], [-16.052, -9.825, 15.092], [-14.338, -15.01, 15.429], [-12.169, -16.016, 15.378], [-12.034, -5.034, 17.231], [-9.708, -5.826, 17.23], [-12.703, -2.56, 17.24], [-13.798, -6.769, 17.306], [-11.403, -7.554, 17.333], [-8.965, -8.279, 17.291], [-13.125, -9.352, 17.233], [-10.717, -10.024, 17.288], [-14.853, -11.033, 17.201], [-12.461, -11.759, 17.255], [-15.536, -8.619, 17.22], [-16.516, -12.836, 17.244], [-14.186, -13.526, 17.239], [-11.822, -14.359, 17.163], [-10.327, -3.341, 17.24], [-13.445, -16.233, 17.286], [-10.689, -4.691, 19.146], [-8.306, -5.448, 19.146], [-11.37, -2.169, 19.146], [-12.391, -6.456, 19.146], [-10.008, -7.213, 19.146], [-13.072, -3.934, 19.146], [-11.71, -8.978, 19.146], [-9.327, -9.734, 19.146], [-13.413, -10.743, 19.146], [-11.03, -11.5, 19.146], [-14.093, -8.221, 19.146], [-15.115, -12.508, 19.146], [-12.732, -13.265, 19.146], [-15.796, -9.987, 19.146], [-14.434, -15.03, 19.146], [-12.051, -15.787, 19.146], [-12.051, -5.027, 21.15], [-9.668, -5.784, 21.15], [-12.732, -2.505, 21.15], [-13.753, -6.792, 21.15], [-11.37, -7.549, 21.15], [-8.987, -8.305, 21.15], [-13.072, -9.314, 21.15], [-10.689, -10.071, 21.15], [-14.774, -11.079, 21.15], [-12.391, -11.836, 21.15], [-15.455, -8.558, 21.15], [-16.476, -12.845, 21.15], [-14.094, -13.601, 21.15], [-11.71, -14.358, 21.15], [-10.349, -3.262, 21.15], [-13.413, -16.123, 21.15]]}, "structure_relaxed_by_DFT": {"cell_angstrom": [[-5.447, 4.035, 0.0], [-5.447, -12.104, 0.0], [0.0, 0.0, 26.65]], "elements": ["B", "B", "B", "B", "B", "B", "B", "B", "Ru", "Ru", "Ru", "Ru", "Ru", "Ru", "Ru", "Ru", "B", "B", "B", "B", "B", "B", "B", "B", "B", "B", "B", "B", "B", "B", "B", "B", "Ru", "Ru", "Ru", "Ru", "Ru", "Ru", "Ru", "Ru", "B", "B", "B", "B", "B", "B", "B", "B", "B", "B", "B", "B", "B", "B", "B", "B", "Ru", "Ru", "Ru", "Ru", "Ru", "Ru", "Ru", "Ru", "B", "B", "B", "B", "B", "B", "B", "B", "B", "B", "B", "B", "B", "B", "B", "B", "Ru", "Ru", "Ru", "Ru", "Ru", "Ru", "Ru", "Ru", "B", "B", "B", "B", "B", "B", "B", "B", "Co", "Co", "Co", "Co", "Co", "Co", "Co", "Co", "Co", "Co", "Co", "Co", "Co", "Co", "Co", "Co", "Co", "Co", "Co", "Co", "Co", "Co", "Co", "Co", "Co", "Co", "Co", "Co", "Co", "Co", "Co", "Co", "Co", "Co", "Co", "Co", "Co", "Co", "Co", "Co", "Co", "Co", "Co", "Co", "Co", "Co", "Co", "Co", "Co", "Co", "Co", "Co", "Co", "Co", "Co", "Co", "Co", "Co", "Co", "Co", "Co", "Co", "Co", "Co"], "positions_angstrom": [[-7.119, -6.628, 5.5], [-7.119, -2.593, 5.5], [-7.119, -10.663, 5.5], [-1.672, -2.593, 5.5], [-4.396, -9.51, 5.5], [-4.396, -5.475, 5.5], [-4.396, 2.594, 5.5], [-4.396, -1.441, 5.5], [-7.941, -4.648, 5.904], [-2.494, -4.648, 5.904], [-7.941, -8.683, 5.904], [-2.494, -0.614, 5.904], [-5.218, -11.49, 5.906], [-5.218, -7.455, 5.906], [-5.218, 0.614, 5.906], [-5.218, -3.42, 5.906], [-5.989, -5.476, 6.182], [-5.989, -1.441, 6.182], [-5.989, -9.51, 6.182], [-5.989, 2.594, 6.182], [-8.714, -6.627, 6.18], [-3.267, -6.627, 6.18], [-3.267, 1.442, 6.18], [-3.267, -2.593, 6.18], [-5.612, -6.604, 7.791], [-5.612, -2.57, 7.791], [-5.612, -10.639, 7.791], [-5.612, 1.465, 7.791], [-8.335, -5.5, 7.791], [-2.888, -5.5, 7.791], [-8.335, -9.535, 7.791], [-2.888, -1.465, 7.791], [-6.379, -4.644, 8.297], [-6.379, -0.609, 8.297], [-6.379, -8.679, 8.297], [-0.932, -0.609, 8.297], [-9.101, -7.46, 8.296], [-3.655, -7.46, 8.296], [-3.655, 0.609, 8.296], [-3.655, -3.425, 8.296], [-4.43, -9.532, 8.753], [-4.43, -5.498, 8.753], [-4.43, 2.572, 8.753], [-4.43, -1.463, 8.753], [-7.154, -6.607, 8.753], [-7.154, -2.572, 8.753], [-7.154, -10.642, 8.753], [-1.707, -2.572, 8.753], [-9.55, -6.594, 10.243], [-4.095, -6.603, 10.225], [-4.082, 1.478, 10.237], [-4.082, -2.562, 10.217], [-6.823, -5.506, 10.228], [-6.81, -1.472, 10.22], [-6.821, -9.536, 10.243], [-1.359, -1.471, 10.23], [-4.882, -8.672, 10.713], [-4.866, -4.642, 10.689], [-4.871, 3.429, 10.718], [-4.858, -0.606, 10.692], [-7.607, -7.453, 10.719], [-7.586, -3.432, 10.698], [-2.142, 0.616, 10.731], [-2.144, -3.434, 10.683], [-8.368, -5.492, 11.205], [-2.906, -5.518, 11.169], [-8.362, -9.536, 11.231], [-2.896, -1.475, 11.186], [-5.643, -6.588, 11.186], [-5.623, -2.559, 11.166], [-5.64, -10.627, 11.232], [-5.626, 1.465, 11.198], [-8.012, -6.576, 12.738], [-7.962, -2.576, 12.709], [-2.566, 1.489, 12.779], [-2.526, -2.567, 12.706], [-5.295, -9.506, 12.761], [-5.28, -5.502, 12.712], [-5.279, 2.558, 12.748], [-5.24, -1.494, 12.694], [-8.752, -4.574, 13.111], [-3.24, -4.651, 13.063], [-8.812, -8.643, 13.126], [-3.333, -0.598, 13.079], [-6.068, -7.453, 13.09], [-5.97, -3.478, 13.04], [-6.061, -11.488, 13.155], [-6.046, 0.543, 13.064], [-6.858, -5.454, 13.738], [-6.792, -1.537, 13.648], [-6.873, -9.47, 13.75], [-1.39, -1.483, 13.653], [-9.559, -6.514, 13.704], [-4.156, -6.568, 13.607], [-4.151, 1.424, 13.743], [-4.079, -2.652, 13.624], [-10.562, -4.742, 15.178], [-8.285, -5.521, 15.457], [-11.313, -2.161, 15.409], [-12.283, -6.503, 15.528], [-9.957, -7.372, 15.425], [-12.927, -4.001, 15.357], [-11.721, -8.924, 15.51], [-9.23, -9.715, 15.52], [-13.487, -10.564, 15.047], [-11.016, -11.339, 15.502], [-14.144, -8.118, 15.514], [-15.308, -12.295, 15.301], [-12.918, -13.0, 15.426], [-16.05, -9.83, 15.1], [-14.43, -14.994, 15.463], [-12.203, -15.779, 15.453], [-12.166, -5.034, 17.359], [-9.818, -5.813, 17.306], [-12.836, -2.514, 17.345], [-13.859, -6.805, 17.437], [-11.47, -7.568, 17.454], [-9.051, -8.281, 17.415], [-13.219, -9.321, 17.323], [-10.775, -10.029, 17.407], [-14.975, -10.968, 17.21], [-12.577, -11.717, 17.342], [-15.65, -8.546, 17.333], [-16.65, -12.798, 17.347], [-14.341, -13.526, 17.326], [-11.955, -14.279, 17.29], [-10.487, -3.323, 17.31], [-13.587, -16.159, 17.4], [-10.638, -4.643, 19.356], [-8.255, -5.399, 19.356], [-11.319, -2.121, 19.356], [-12.34, -6.408, 19.356], [-9.957, -7.165, 19.356], [-13.021, -3.886, 19.356], [-11.659, -8.93, 19.356], [-9.276, -9.686, 19.356], [-13.362, -10.695, 19.356], [-10.979, -11.452, 19.356], [-14.042, -8.173, 19.356], [-15.064, -12.46, 19.356], [-12.681, -13.217, 19.356], [-15.745, -9.938, 19.356], [-14.383, -14.982, 19.356], [-12.0, -15.738, 19.356], [-12.0, -4.979, 21.359], [-9.617, -5.736, 21.359], [-12.681, -2.457, 21.359], [-13.702, -6.744, 21.359], [-11.319, -7.501, 21.359], [-8.936, -8.257, 21.359], [-13.021, -9.266, 21.359], [-10.638, -10.023, 21.359], [-14.723, -11.031, 21.359], [-12.34, -11.788, 21.359], [-15.404, -8.51, 21.359], [-16.426, -12.796, 21.359], [-14.042, -13.553, 21.359], [-11.66, -14.31, 21.359], [-10.298, -3.214, 21.359], [-13.362, -16.075, 21.359]]}, "notes_on_the_results": {"warnings": ["The ceramic's top, from which the height is taken, is at its highest B, and 0.26 Å above the bare face's. Of the atoms in its outer 1 Å, 8 of 16 B have risen by 0.12 to 0.26 Å and 3 of 16 B have sunk by 0.10 to 0.12 Å. The rest have kept their heights within 0.1 Å.", "By PET-MAD's energies of known phases, these two would react, by 0.26 eV an atom. This is their contact before any new phase has grown."]}, "run_times": ["search of a film's placings with PET-MAD (160 atoms): 99 s on 16 vCPUs (AMD EPYC).", "r²SCAN+rVV10 relaxation of a slab (160 atoms): 2,461 s on 60 vCPUs (Intel Xeon).", "r²SCAN+rVV10 relaxation of a slab, 4 runs (64 to 96 atoms): 62 to 2,825 s each on 16 vCPUs (Intel Xeon)."]}